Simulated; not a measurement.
{"formula": "Rb3Y2ScSe6", "space_group": "C2/m", "property": "effective masses", "method": {"name": "r²SCAN+rVV10 without spin–orbit coupling or phonons, as the bare bands' conductivity masses, averaged over each edge's carriers at 300 K", "program": "The DFT code and BoltzTraP2 26.3.1", "known_error": "In our tests against HSE06 with spin–orbit coupling, r²SCAN's mean masses were 8% off for the electrons of 12 semiconductors and 13% off for the holes of nine, which were mostly too light."}, "notes": ["A carrier's mass is the harmonic mean over directions.", "The distance to the next band is the least at one k-point, among the states within 0.1 eV of the edge.", "Coordinates of k are in the reciprocal axes of the conventional cell.", "The remaining notes are on the crystal's structure and ground state.", "The gap in r²SCAN+rVV10 is typically 20 to 30% too narrow, by our tests."], "structure": {"cell": {"a": 7.16, "b": 12.403, "c": 8.234, "beta": 106.86}, "sites": [["Rb", "2a", 0, 0, 0], ["Rb", "4g", 0, 0.3303, 0], ["Y", "4h", 0, 0.1664, 0.5], ["Sc", "2d", 0, 0.5, 0.5], ["Se", "4i", 0.2436, 0, 0.6952], ["Se", "8j", 0.2254, 0.3392, 0.6939]], "relaxed_in": "r²SCAN+rVV10", "starting_structure": "a calculated one from the Alexandria database"}, "values": {"electron_mass_mₑ": 0.63, "electron_masses_by_direction_mₑ": {"along b": 0.55, "at 4° from a": 0.57, "at 4° from the normal to the ab plane": 0.86}, "electron_density_of_states_mass_mₑ": 1.5, "effective_density_of_conduction_states_at_300_K_per_cm3": 4.6e+19, "conduction_bottom_at": "zone-boundary point k = (0, 1, 0)", "distance_to_the_next_conduction_band_eV": 0.25, "hole_mass_mₑ": 0.71, "hole_masses_by_direction_mₑ": {"along a": 0.5, "along b": 0.51, "normal to the ab plane": 3.8}, "hole_density_of_states_mass_mₑ": 1.4, "effective_density_of_valence_states_at_300_K_per_cm3": 4.1e+19, "valence_top_at": "Γ", "distance_to_the_next_valence_band_eV": 0.0}, "ground_state": {"method": "r²SCAN+rVV10", "program": "dft", "energy_above_hull_meV_per_atom": 6, "magnetic_order": "none"}, "notes_on_the_results": {"notes": ["Two bands meet at the valence top, to within 5 meV."]}, "run_times": {"this_property": ["r²SCAN+rVV10 single point with band energies, 6 runs (12 atoms, 30 k-points): from 13 s (bands at 55 k-points) to 53 s (bands at 300 k-points) on 16 vCPUs (Intel Xeon), summing to 2.7 min.", "BoltzTraP2, band interpolation and Boltzmann transport (12 atoms, 6 bands, 655 irreducible k-points): 25 s on 4 vCPUs (AMD EPYC).", "Together these used 45 vCPU-minutes."]}}